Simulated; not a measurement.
{"formula": "TiTaFe2Ir2Al2", "space_group": "P-4m2", "property": "magnetic moments under pressure", "method": {"name": "r²SCAN, from cells of slightly less and more volume with the shape and atoms relaxed, at 0 K", "program": "dft", "known_error": "In our tests of r²SCAN on three strongly magnetic metals, the net moment's fall with pressure was within 12% of the measured one in two of them, but three times too small in YFe₂, and in 29 crystals whose d ln m/d ln V was 1 or more, another meta-GGA found no magnetic order in half, and typically differed by a factor of two in the rest."}, "notes": ["The values leave out spin–orbit coupling.", "The remaining notes are on the crystal's structure and ground state.", "r²SCAN puts the magnetic metals Cr, Fe and Co too low in energy beside many of their compounds, so one that has been made can seem unstable, most of all where that element is among its competing phases.", "r²SCAN can give a metal moments that are too large, or that the real one lacks, and can choose the wrong order."], "values": {"log_moment_slope_with_log_volume": 3.55, "hydrostatic_bulk_modulus_GPa": 211}, "structure": {"cell": {"a": 4.306, "c": 5.944}, "sites": [["Ti", "1a", 0, 0, 0], ["Ta", "1c", 0.5, 0.5, 0.5], ["Fe", "2g", 0, 0.5, 0.2483], ["Ir", "2g", 0, 0.5, 0.7518], ["Al", "1b", 0.5, 0.5, 0], ["Al", "1d", 0, 0, 0.5]], "relaxed_in": "r²SCAN", "starting_structure": "a calculated one from the Open Quantum Materials Database"}, "ground_state": {"method": "r²SCAN", "program": "dft", "energy_above_hull_meV_per_atom": 5, "magnetic_order": "antiferromagnetic"}, "notes_on_the_results": {"notes": ["With 2% less and more volume (steps of 0.02 in ln V), and the shape and atoms relaxed, in the same magnetic order, the pressure changes by +4.45 and −3.98 GPa, which is a bulk modulus of 211 GPa. Each 1% of volume changes a by 0.33% and c by 0.34%.", "The integral of the spin density's size, which is 0.46 μB per atom, changes by −6.53% when squeezed and by +7.68% when stretched, so d ln m/d ln V is 3.55."]}, "run_times": {"this_property": ["r²SCAN relaxation in a fixed cell, 6 runs (16 atoms, 432 k-points, spin-polarised): from 64 s (1 step) to 92 s (3 steps) on 16 vCPUs (AMD EPYC), summing to 7.9 min."]}}